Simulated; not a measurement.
{"formula": "CsAgSrCl4", "space_group": "P2_1/m", "property": "spin–orbit splittings at the band edges", "method": {"name": "r²SCAN with spin–orbit coupling", "program": "dft", "known_error": "In our tests on 11 semiconductors with no atom heavier than tellurium, r²SCAN's split-off energies were typically 5% under the measured ones (in Carrier and Wei, arXiv:cond-mat/0403409), while its gaps are usually too narrow, and its spin splittings have had only one test against measurement (Sakano et al., arXiv:1205.3005)."}, "notes": ["The bands, and so the gap, were made self-consistent with spin–orbit coupling, with no atom moved.", "The crystal has an inversion, which with time reversal keeps every level twofold, so no band's spins are split.", "Coordinates of k are in the reciprocal axes of the conventional cell.", "The remaining notes are on the crystal's structure and ground state.", "r²SCAN+rVV10 puts Cu's and Ag's filled d levels too high, so such a compound's gap is typically 1 to 2 eV too narrow, and can close."], "values": {"r²SCAN_gap_without_the_coupling_eV": 3.89, "r²SCAN_gap_with_the_coupling_eV": 3.87, "valence_top_at": "zone-boundary point k = (0.5, 0, 0)", "conduction_bottom_at": "Γ", "valence_spin_splitting_meV": 0, "valence_spin_splitting_coefficient_α_eV_Å": 0, "conduction_spin_splitting_meV": 0, "conduction_spin_splitting_coefficient_α_eV_Å": 0}, "structure": {"cell": {"a": 6.923, "b": 6.912, "c": 9.413, "beta": 110.76}, "sites": [["Cs", "2e", 0.2693, 0.25, 0.4464], ["Ag", "2e", 0.7319, 0.25, 0.8101], ["Sr", "2e", 0.2705, 0.25, 0.946], ["Cl", "2e", 0.9337, 0.25, 0.6406], ["Cl", "2e", 0.9639, 0.25, 0.0892], ["Cl", "4f", 0.4634, 0.5134, 0.7938]], "relaxed_in": "r²SCAN+rVV10", "starting_structure": "a calculated one from the Alexandria database"}, "ground_state": {"method": "r²SCAN+rVV10", "program": "dft", "energy_above_hull_meV_per_atom": 60, "magnetic_order": "none"}, "notes_on_the_results": {"notes": ["Without the coupling, neither edge is a threefold level that lies clear of the other bands, so no split-off energy is given."]}, "run_times": {"this_property": ["r²SCAN single point (14 atoms, 24 k-points): 12 s on 4 vCPUs (Intel Xeon).", "r²SCAN single point (14 atoms, 96 k-points): 12 s on 16 vCPUs (Intel Xeon).", "r²SCAN single point with band energies (14 atoms, 24 k-points, bands at 76 k-points): 20 s on 16 vCPUs (Intel Xeon).", "r²SCAN single point with band energies (14 atoms, 24 k-points, bands at 21 k-points): 19 s on 4 vCPUs (Intel Xeon).", "r²SCAN+SOC single point with band energies (14 atoms, 24 k-points, with a search for the band edges over many further k-points): 33 s on 16 vCPUs (Intel Xeon).", "Together these used 19 vCPU-minutes."]}}